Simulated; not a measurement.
{"formula": "Y5NbN6", "space_group": "C2/m", "property": "electric field gradients and quadrupole couplings", "method": {"name": "r²SCAN", "program": "dft", "known_error": "In our tests on 74 crystals, 83 quadrupole couplings of various elements lay typically 10% from the measured ones, and within 25% four times in five, though small ones can be far off."}, "notes": ["The gradients are for atoms at rest. Vzz is the tensor's principal value of largest size. A coupling is the size of eQVzz/h, for the isotope's tabulated quadrupole moment Q (Stone, IAEA, INDC(NDS)-0833, 2021). A site's number counts its element's sites in the structure's order."], "caution": "Some of these results are doubtful; see the notes after them.", "values": {"sites": {"Y1": {"Vzz_1e21_V_per_m2": 7.87, "asymmetry": 0.46}, "Y2": {"Vzz_1e21_V_per_m2": -4.45, "asymmetry": 0.09}, "Y3": {"Vzz_1e21_V_per_m2": 1.63, "asymmetry": 0.11}, "Nb": {"Vzz_1e21_V_per_m2": 1.48, "asymmetry": 0.33, "Vzz_axis": "at 79° to its shortest bond (to N)", "isotope": "93Nb", "quadrupole_coupling_size_MHz": 11.5, "highest_NQR_line_MHz": 1.89}, "N1": {"Vzz_1e21_V_per_m2": 1.46, "asymmetry": 0.39, "isotope": "14N", "quadrupole_coupling_size_MHz": 0.721, "highest_NQR_line_MHz": 0.611}, "N2": {"Vzz_1e21_V_per_m2": 1.36, "asymmetry": 0.24, "isotope": "14N", "quadrupole_coupling_size_MHz": 0.673, "highest_NQR_line_MHz": 0.545}}}, "structure": {"cell": {"a": 5.866, "b": 10.145, "c": 5.861, "beta": 109.49}, "sites": [["Y", "2a", 0, 0, 0], ["Y", "4g", 0, 0.3342, 0], ["Y", "4h", 0, 0.1666, 0.5], ["Nb", "2d", 0, 0.5, 0.5], ["N", "4i", 0.2655, 0, 0.7397], ["N", "8j", 0.2357, 0.3434, 0.7366]], "relaxed_in": "r²SCAN", "starting_structure": "a calculated one from the Alexandria database"}, "ground_state": {"method": "r²SCAN", "program": "dft", "energy_above_hull_meV_per_atom": 45, "magnetic_order": "none"}, "notes_on_the_results": {"notes": ["At Nb, a coarser mesh of k-points changes the gradient by 8%.", "By Löwdin's projections, Nb's d orbitals hold 3.55 electrons, and dxy + dx²−y² − (dxz + dyz)/2 − dz² is +0.04, with z along the axis of Vzz. These counts move charge from anions to cations, so they compare only between sites with like neighbours, and to about 0.03 electron. A positive imbalance makes Vzz more positive, but uneven p orbitals, which aren't counted, often outweigh it.", "At Y1, Y2, Y3, N1 and N2, a coarser mesh of k-points may change the gradient by up to a quarter, or by 0.04 × 10²¹ V/m² where it is small."]}, "run_times": {"this_property": ["r²SCAN single point with electric field gradients, 2 runs (12 atoms): 23 s (576 k-points) and 28 s (11×11×11 k-mesh) on 16 vCPUs (Intel Xeon).", "r²SCAN single point (12 atoms, 576 k-points): 9 s on 16 vCPUs (Intel Xeon).", "Together these used 16 vCPU-minutes."]}}